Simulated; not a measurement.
{"formula": "Tl2Pb3PaSe6", "space_group": "C2/m", "property": "relaxed structure and formation energy", "method": {"name": "r²SCAN+rVV10", "program": "dft", "known_error": "On compounds of Pa to Cm in our tests, with or without rVV10, it missed over 50 measured formation enthalpies by 0.07 to 0.08 eV per atom and 147 volumes by 2.2% on average. Its competing phases and elements may have used any of our builds. Put on one zero, their energies agreed within 0.13 meV per atom in nine of ten, but about one magnetic run in fifty ended in another state."}, "notes": ["A learned potential took the relaxation's first steps, and DFT finished it. No distortion of lower symmetry was looked for, except any that an order of spins or orbitals brings, so the crystal may be unstable against one.", "The values with spin–orbit coupling rest on a further run, with no atom moved and the spins started along c. All the others leave it out. With Pa to Cm we haven't tested the coupling's effect on the formation energy against measurement, and it can differ much between functionals and between programs.", "The hull is built from a list of measured and predicted phases of these elements, in the same method. Most of those were relaxed by a learned potential and then loosely by DFT, which in a few left the potential's cell as it was.", "In our tests the cohesive energies of Th to Cm missed by up to 1 eV per atom.", "Without spin–orbit coupling, which lowers free atoms of Tl, Pb, Bi and Po, the cohesive energy is too high.", "A label such as Pb1 counts that element's sites, in the structure's order.", "The formation energy is relative to hcp Tl, fcc Pb, tetragonal Pa and trigonal Se.", "Our list of phases has no other structure of this formula, so none was compared.", "Few compounds of Pa have been made, so a missing competing phase is likelier than usual.", "A partly filled 5f shell has several states in r²SCAN, and a calculation can end in one that is up to 0.1 eV per atom above the lowest, with another gap and another ranking of the magnetic orders.", "The moments on protactinium are the spins alone, without the orbital moment, which opposes the spin and is usually as large or larger. The real moments on protactinium, and their order, may be quite different, or they may vanish.", "Protactinium has no stable isotope, so this crystal is radioactive.", "With spin–orbit coupling a gap in r²SCAN+rVV10 is usually too narrow, so it needn't be nearer the real one than the gap without.", "r²SCAN+rVV10 can choose the wrong magnetic order, or give one to a crystal that really has none."], "caution": "Some of these results are doubtful; see the notes after them.", "values": {"formation_energy_eV_per_atom": -0.859, "energy_above_hull_meV_per_atom": 16, "cohesive_energy_eV_per_atom": 3.95, "band_gap_eV": 0.47, "gap_is_direct": false, "least_direct_gap_eV": 0.61, "density_g_per_cm3": 8.04, "volume_Å3_per_atom": 29.88, "magnetic_order": "ferromagnetic", "kind_of_order_is_decided_in_this_method": false, "net_moment_μB_per_formula_unit": 1.0, "formation_energy_with_spin_orbit_eV_per_atom": -0.782, "band_gap_with_spin_orbit_eV": 0.0, "dimensions_of_bonding": 3, "is_polar": false, "nearest_neighbours_Å": {"Pa–Se": 2.87, "Pb–Se": 2.96, "Tl–Se": 3.17}, "neighbours": {"Tl": "6 Se (2 at 3.17, 2 at 3.20 and 2 at 3.25 Å) [TlSe₆ octahedron, angles 81 to 95°]", "Pb1": "6 Se (4 at 3.03 and 2 at 3.28 Å) [PbSe₆ octahedron, angles 82 to 98°]", "Pb2": "6 Se (2 at 2.96, 2 at 3.03 and 2 at 3.39 Å)", "Pa": "6 Se (4 at 2.87 and 2 at 2.93 Å) [PaSe₆ octahedron]", "Se1": "1 Pa at 2.93 Å, 3 Pb (2 at 2.96 and 1 at 3.28 Å) and 2 Tl at 3.25 Å", "Se2": "1 Pa at 2.87 Å, 3 Pb (2 at 3.03 and 1 at 3.39 Å) and 2 Tl at 3.17 and 3.20 Å"}, "lowest_mixture_of_other_formulas": [{"formula": "PbSe", "space_group": "Fm-3m", "share_of_atoms": 0.5, "formation_energy_eV_per_atom": -0.669, "structure_is_from": "the Materials Project"}, {"formula": "Tl2PaSe3", "space_group": "Fddd", "share_of_atoms": 0.5, "formation_energy_eV_per_atom": -1.08, "structure_is_from": "Alexandria"}], "energy_above_that_mixture_meV_per_atom": 16}, "structure": {"cell": {"a": 7.724, "b": 13.324, "c": 7.418, "beta": 110.06}, "sites": [["Tl", "4g", 0, 0.1693, 0], ["Pb", "2c", 0, 0, 0.5], ["Pb", "4h", 0, 0.3381, 0.5], ["Pa", "2b", 0, 0.5, 0], ["Se", "4i", 0.2809, 0, 0.2534], ["Se", "8j", 0.2319, 0.3503, 0.2442]], "relaxed_in": "r²SCAN+rVV10", "before_relaxation": {"source": "a calculated one from the Alexandria database", "space_group": "C2/m", "cell": {"a": 7.834, "b": 13.609, "c": 7.457, "beta": 110.5}, "sites": [["Tl", "4g", 0, 0.1714, 0], ["Pb", "2c", 0, 0, 0.5], ["Pb", "4h", 0, 0.3414, 0.5], ["Pa", "2b", 0, 0.5, 0], ["Se", "4i", 0.2826, 0, 0.249], ["Se", "8j", 0.2292, 0.3532, 0.2429]]}}, "notes_on_the_results": {"notes": ["Another state ties with parallel spins, which are shown by convention.", "Through its 6 Se, Tl shares edges with 3 Tl, 6 Pb and 3 Pa, and corners with 6 Pb. Through its 6 Se, each Pb shares edges with 4 Tl, 6 Pb and 2 Pa, and corners with 4 Tl and 2 Pa. Through its 6 Se, Pa shares edges with 6 Tl and 6 Pb, and corners with 6 Pb.", "The magnetic order is undecided, since the lowest states are too close to rank with confidence. The spins lie 7.4 Å or more apart and hardly couple, so they would be paramagnetic at all but the lowest temperatures.", "The gap depends on the order: in r²SCAN+rVV10 and on the same k-points, another state, with opposed spins and no net moment, has a gap that is 0.05 eV wider.", "The band gap runs from the top of the valence bands at the zone-boundary point k = (0, 0, 0.5) in the majority spin to the bottom of the conduction bands at Γ in the other. The least direct gap within one spin lies at Γ. r²SCAN puts the filled 5f levels of protactinium too high and the empty ones too low, so the real gap may be much wider than r²SCAN's. Here k is in the reciprocal axes of the conventional cell.", "With spin–orbit coupling it has no gap, as the valence and conduction bands, of both spins together, overlap by at least 0.05 eV."]}, "run_times": {"relaxation_and_ground_state": ["The learned potential PET-MAD, first guess at the structure, which DFT may not use (12 atoms): 9 s on 4 vCPUs (Intel Xeon).", "r²SCAN+rVV10 single point, 5 runs (12 atoms): from 18 s (36 k-points, light settings) to 34 s (24 k-points, spin-polarised) on 4 vCPUs (Intel Xeon), summing to 2.5 min.", "r²SCAN+rVV10 single point, 6 runs (spin-polarised): from 13 s (24 atoms, 20 k-points, light settings) to 26 s (12 atoms, 160 k-points) on 16 vCPUs (Intel Xeon), summing to 1.9 min.", "r²SCAN+rVV10 relaxation, 4 runs (spin-polarised): from 28 s (12 atoms, 5×5×5 k-mesh, 2 steps) to 1.8 min (24 atoms, 90 k-points, 2 steps) on 16 vCPUs (Intel Xeon), summing to 4.0 min.", "r²SCAN+rVV10 single point with band energies, 3 runs (12 atoms, spin-polarised): from 19 s (36 k-points, bands at 15 k-points) to 50 s (180 k-points, bands at 128 k-points) on 16 vCPUs (Intel Xeon), summing to 1.8 min.", "r²SCAN+rVV10+SOC single point with band energies (12 atoms, 36 k-points, bands at 15 k-points): 40 s on 16 vCPUs (Intel Xeon).", "Together these used 2.4 vCPU-hours."]}}